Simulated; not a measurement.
{"formula": "Rb2PdBr2Cl2", "space_group": "Pmm2", "property": "electric field gradients and quadrupole couplings", "method": {"name": "r²SCAN+rVV10", "program": "dft", "known_error": "In our tests on 74 crystals, 83 quadrupole couplings of various elements lay typically 10% from the measured ones, and within 25% four times in five, though small ones can be far off."}, "notes": ["The gradients are for atoms at rest. Vzz is the tensor's principal value of largest size. A coupling is the size of eQVzz/h, for the isotope's tabulated quadrupole moment Q (Stone, IAEA, INDC(NDS)-0833, 2021). A site's number counts its element's sites in the structure's order.", "The remaining notes are on the crystal's structure and ground state.", "In our tests on compounds of Rh, Ir, Pd, Pt or Au with oxygen or a halogen, the gap in r²SCAN+rVV10 was typically 30 to 50% narrower than HSE06's, which may itself be too wide."], "structure": {"cell": {"a": 4.348, "b": 7.353, "c": 7.343}, "sites": [["Rb", "1a", 0, 0, 0], ["Rb", "1b", 0, 0.5, 0.459], ["Pd", "1c", 0.5, 0, 0.4817], ["Br", "2h", 0.5, 0.2353, 0.7164], ["Cl", "2h", 0.5, 0.2245, 0.2565]], "relaxed_in": "r²SCAN+rVV10", "starting_structure": "a calculated one from the Open Quantum Materials Database"}, "values": {"sites": {"Rb1": {"Vzz_1e21_V_per_m2": 1.51, "asymmetry": 0.72, "isotope": "87Rb", "quadrupole_coupling_size_MHz": 4.88, "highest_NQR_line_MHz": 2.64}, "Rb2": {"Vzz_1e21_V_per_m2": 1.62, "asymmetry": 0.53, "isotope": "87Rb", "quadrupole_coupling_size_MHz": 5.23, "highest_NQR_line_MHz": 2.74}, "Pd": {"Vzz_1e21_V_per_m2": null}, "Br": {"Vzz_1e21_V_per_m2": 39.1, "asymmetry": 0.13, "isotope": "79Br", "quadrupole_coupling_size_MHz": 292, "highest_NQR_line_MHz": 146}, "Cl": {"Vzz_1e21_V_per_m2": 16.7, "asymmetry": 0.17, "Vzz_axis": "towards a neighbouring Pd", "isotope": "35Cl", "quadrupole_coupling_size_MHz": 33.0, "highest_NQR_line_MHz": 16.6}}}, "ground_state": {"method": "r²SCAN+rVV10", "program": "dft", "energy_above_hull_meV_per_atom": 1, "magnetic_order": "none"}, "notes_on_the_results": {"notes": ["In 10²¹ V/m², Vzz comes out as −18.4 (asymmetry 0.00) at Pd. That isn't given as a value, since it's what is left of large parts that cancel, on which our codes have disagreed.", "By Löwdin's projections, Cl's p orbital along the axis of Vzz holds 1.67 electrons, and the two across it 1.96 each on average. These counts move charge from anions to cations, so they compare only between sites with like neighbours, and to about 0.03 electron. In our tests such counts followed large changes of a gradient, but not always those of about 10%."]}, "run_times": {"this_property": ["r²SCAN+rVV10 single point with electric field gradients (7 atoms, 160 k-points): 31 s on 4 vCPUs (Intel Xeon).", "r²SCAN+rVV10 single point (7 atoms, 160 k-points): 33 s on 4 vCPUs (Intel Xeon).", "Together these used 4.3 vCPU-minutes."]}}